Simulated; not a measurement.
{"formula": "Ca2MgZn3Sn4", "space_group": "P-4m2", "property": "electric field gradients and quadrupole couplings", "method": {"name": "r²SCAN", "program": "dft", "known_error": "In our tests on 74 crystals, 83 quadrupole couplings of various elements lay typically 10% from the measured ones, and within 25% four times in five, though small ones can be far off."}, "notes": ["The gradients are for atoms at rest. Vzz is the tensor's principal value of largest size. A coupling is the size of eQVzz/h, for the isotope's tabulated quadrupole moment Q (Stone, IAEA, INDC(NDS)-0833, 2021). A site's number counts its element's sites in the structure's order.", "Spin–orbit coupling is left out, which can move the gradients at and beside Sn. In our tests it moved some heavy elements' by next to nothing, and Bi's in Bi₂Se₃ by over half.", "The remaining notes are on the crystal's structure and ground state.", "r²SCAN puts grey tin, the reference for Sn, about 0.1 eV per atom too far below white tin, the metal (against the real difference in Mehl et al., arXiv:2010.07168). So a metal's formation energy can be about 0.1 eV too high for each Sn atom, as our fit to measured intermetallics also finds, with a wide scatter. That changes its energy above the hull only where elemental Sn is a competing phase."], "caution": "Some of these results are doubtful; see the notes after them.", "values": {"sites": {"Ca": {"Vzz_1e21_V_per_m2": 0.91, "asymmetry": 0.42, "isotope": "43Ca", "quadrupole_coupling_size_MHz": 0.899, "highest_NQR_line_MHz": 0.189}, "Mg": {"Vzz_1e21_V_per_m2": -0.82, "asymmetry": 0.0, "isotope": "25Mg", "quadrupole_coupling_size_MHz": 3.93, "highest_NQR_line_MHz": 1.18}, "Zn1": {"Vzz_1e21_V_per_m2": -0.87, "asymmetry": 0.0, "Vzz_axis": "along c", "isotope": "67Zn", "quadrupole_coupling_size_MHz": 2.56, "highest_NQR_line_MHz": 0.768}, "Zn2": {"Vzz_1e21_V_per_m2": -2.81, "asymmetry": 0.04, "Vzz_axis": "along c (towards a neighbouring Sn)", "isotope": "67Zn", "quadrupole_coupling_size_MHz": 8.29, "highest_NQR_line_MHz": 2.49}, "Sn1": {"Vzz_1e21_V_per_m2": -14.8, "asymmetry": 0.0}, "Sn2": {"Vzz_1e21_V_per_m2": -16.4, "asymmetry": 0.0}, "Sn3": {"Vzz_1e21_V_per_m2": -8.66, "asymmetry": 0.52}}}, "structure": {"cell": {"a": 4.563, "c": 11.571}, "sites": [["Ca", "2g", 0, 0.5, 0.2551], ["Mg", "1a", 0, 0, 0], ["Zn", "1b", 0.5, 0.5, 0], ["Zn", "2g", 0, 0.5, 0.6357], ["Sn", "1c", 0.5, 0.5, 0.5], ["Sn", "1d", 0, 0, 0.5], ["Sn", "2g", 0, 0.5, 0.8571]], "relaxed_in": "r²SCAN", "starting_structure": "a calculated one from the Alexandria database"}, "ground_state": {"method": "r²SCAN", "program": "dft", "energy_above_hull_meV_per_atom": 54, "magnetic_order": "none"}, "notes_on_the_results": {"notes": ["At Ca, Mg, Sn1, Sn2 and Sn3, a coarser mesh of k-points may change the gradient by up to a quarter, or by 0.04 × 10²¹ V/m² where it is small."]}, "run_times": {"this_property": ["r²SCAN single point with electric field gradients (10 atoms, 1,620 k-points): 30 s on 16 vCPUs (AMD EPYC).", "r²SCAN single point with electric field gradients (10 atoms, 768 k-points): 54 s on 4 vCPUs (AMD EPYC).", "Together these used 12 vCPU-minutes."]}}